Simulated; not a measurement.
{"formula": "V4Ru5Zn", "space_group": "P4/mmm", "property": "electric field gradients and quadrupole couplings", "method": {"name": "r²SCAN", "program": "dft", "known_error": "In our tests on 74 crystals, none a known magnet or with a U, 83 quadrupole couplings lay typically 10% from the measured ones, but small ones can be far off, and in four salts with nearly degenerate d orbitals Fe's Mössbauer splittings were mostly 1.6 to 3 times too large."}, "notes": ["The gradients are for atoms at rest. Vzz is the tensor's principal value of largest size. A coupling is the size of eQVzz/h, for the isotope's tabulated quadrupole moment Q (Stone, IAEA, INDC(NDS)-0833, 2021). A site's number counts its element's sites in the structure's order.", "The gradients are those of the magnetic state, whose order, uneven filling of the orbitals or slight distortion can give a site a gradient or an asymmetry that the structure's symmetry forbids. Where it makes a site's atoms differ, the largest is given. An NQR line leaves out the hyperfine field of that order, which would split it."], "caution": "Some of these results are doubtful; see the notes after them.", "structure": {"cell": {"a": 2.99, "c": 14.962}, "sites": [["V", "2g", 0, 0, 0.1009], ["V", "2g", 0, 0, 0.3059], ["Ru", "1c", 0.5, 0.5, 0], ["Ru", "2h", 0.5, 0.5, 0.1977], ["Ru", "2h", 0.5, 0.5, 0.3935], ["Zn", "1b", 0, 0, 0.5]], "relaxed_in": "r²SCAN", "starting_structure": "a calculated one from the Open Quantum Materials Database"}, "values": {"sites": {"V1": {"Vzz_1e21_V_per_m2": 0.22, "asymmetry": 0.0, "Vzz_axis": "along c", "isotope": "51V", "quadrupole_coupling_size_MHz": 0.275, "highest_NQR_line_MHz": 0.059}, "V2": {"Vzz_1e21_V_per_m2": 1.39, "asymmetry": 0.0, "Vzz_axis": "along c", "isotope": "51V", "quadrupole_coupling_size_MHz": 1.75, "highest_NQR_line_MHz": 0.376}, "Ru1": {"Vzz_1e21_V_per_m2": -0.72, "asymmetry": 0.0, "isotope": "101Ru", "quadrupole_coupling_size_MHz": 8.02, "highest_NQR_line_MHz": 2.41}, "Ru2": {"Vzz_1e21_V_per_m2": -1.44, "asymmetry": 0.0, "isotope": "101Ru", "quadrupole_coupling_size_MHz": 16.0, "highest_NQR_line_MHz": 4.8}, "Ru3": {"Vzz_1e21_V_per_m2": -2.56, "asymmetry": 0.0, "isotope": "101Ru", "quadrupole_coupling_size_MHz": 28.5, "highest_NQR_line_MHz": 8.55}, "Zn": {"Vzz_1e21_V_per_m2": -1.06, "asymmetry": 0.0, "isotope": "67Zn", "quadrupole_coupling_size_MHz": 3.11, "highest_NQR_line_MHz": 0.934}}}, "ground_state": {"method": "r²SCAN", "program": "dft", "energy_above_hull_meV_per_atom": 19, "magnetic_order": "ferromagnetic", "kind_of_order_is_decided_in_this_method": false}, "notes_on_the_results": {"notes": ["By Löwdin's projections, V1's d orbitals hold 3.80 electrons, and dxy + dx²−y² − (dxz + dyz)/2 − dz² is 0.00, with z along the axis of Vzz; V2's d orbitals hold 3.81 electrons, and dxy + dx²−y² − (dxz + dyz)/2 − dz² is +0.06, with z along the axis of Vzz. These counts move charge from anions to cations, so they compare only between sites with like neighbours, and to about 0.03 electron. A positive imbalance makes Vzz more positive, but uneven p orbitals, which aren't counted, often outweigh it.", "At Ru1, Ru2, Ru3 and Zn, a coarser mesh of k-points may change the gradient by up to a quarter, or by 0.04 × 10²¹ V/m² where it is small.", "The remaining notes are on the crystal's structure and ground state.", "The magnetic order is undecided, since the lowest states are too close to rank with confidence. DFT often gives a metal weak moments that the real one lacks, so this one's may not be real."]}, "run_times": {"this_property": ["r²SCAN single point with electric field gradients, 2 runs (10 atoms, spin-polarised): 57 s (1,350 k-points) and 81 s (2,888 k-points) on 16 vCPUs (AMD EPYC).", "r²SCAN single point (10 atoms, 676 k-points, spin-polarised): 91 s on 4 vCPUs (AMD EPYC).", "Together these used 43 vCPU-minutes."]}}